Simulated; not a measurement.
{"formula": "Sc6GeSe5", "space_group": "C2/m", "property": "relaxed structure and formation energy", "method": {"name": "r²SCAN", "program": "dft", "known_error": "On compounds other than oxides and halides in our tests, it missed measured formation enthalpies by 0.06 eV per atom and volumes by 1.6% on average. Its competing phases and elements may have used one too. Put on one zero, their energies agreed within 0.13 meV per atom in nine of ten, but about one magnetic run in fifty ended in another state."}, "notes": ["A learned potential took the relaxation's first steps, and DFT finished it. No distortion of lower symmetry was looked for, except any that an order of spins or orbitals brings, so the crystal may be unstable against one.", "The hull is built from a list of measured and predicted phases of these elements, in the same method. Most of those were relaxed by a learned potential and then loosely by DFT, which in a few left the potential's cell as it was.", "In our tests the cohesive energies of 22 transition metals missed by 0.4 eV per atom on average, and a compound carries its elements' errors in proportion.", "The states at the Fermi level are averaged over about 0.1 eV.", "A label such as Sc1 counts that element's sites, in the structure's order.", "The formation energy is relative to hcp Sc (ferromagnetic in r²SCAN, unlike the real metal; the moments lower it by about 40 meV per atom), diamond Ge and trigonal Se.", "Our list of phases has no other structure of this formula, so none was compared."], "structure": {"cell": {"a": 6.708, "b": 11.624, "c": 6.71, "beta": 109.44}, "sites": [["Sc", "4i", 0.2393, 0, 0.7583], ["Sc", "8j", 0.2404, 0.1602, 0.2417], ["Ge", "2a", 0, 0, 0], ["Se", "2d", 0, 0.5, 0.5], ["Se", "4g", 0, 0.3338, 0], ["Se", "4h", 0, 0.1699, 0.5]], "relaxed_in": "r²SCAN", "before_relaxation": {"source": "a calculated one from the Alexandria database", "space_group": "C2/m", "cell": {"a": 6.722, "b": 11.636, "c": 6.743, "beta": 109.37}, "sites": [["Sc", "4i", 0.241, 0, 0.7582], ["Sc", "8j", 0.2412, 0.1612, 0.242], ["Ge", "2a", 0, 0, 0], ["Se", "2d", 0, 0.5, 0.5], ["Se", "4g", 0, 0.3337, 0], ["Se", "4h", 0, 0.1694, 0.5]]}}, "values": {"formation_energy_eV_per_atom": -1.72, "energy_above_hull_meV_per_atom": 0, "cohesive_energy_eV_per_atom": 5.11, "band_gap_eV": 0.0, "states_at_fermi_level_per_eV_per_atom": 0.51, "unenhanced_sommerfeld_coefficient_mJ_per_K2_per_mol_of_atoms": 1.19, "density_g_per_cm3": 4.96, "volume_Å3_per_atom": 20.56, "magnetic_order": "none", "dimensions_of_bonding": 3, "is_polar": false, "nearest_neighbours_Å": {"Sc–Ge": 2.63, "Sc–Se": 2.73}, "neighbours": {"Sc1": "1 Ge at 2.63 Å and 5 Se (2 at 2.74, 2 at 2.76 and 1 at 2.84 Å)", "Sc2": "1 Ge at 2.64 Å and 5 Se at 2.73 to 2.82 Å", "Ge": "6 Sc (2 at 2.63 and 4 at 2.64 Å) [octahedron]", "Se1": "6 Sc (4 at 2.74 and 2 at 2.84 Å)", "Se2": "6 Sc (2 at 2.74 and 4 at 2.75 Å)", "Se3": "6 Sc (2 at 2.73, 2 at 2.76 and 2 at 2.82 Å)"}, "shortest_distances_of_other_pairs_Å": {"Sc–Sc": 3.72}, "lowest_mixture_of_other_formulas": [{"formula": "Sc4GeSe3", "space_group": "I4/mmm", "share_of_atoms": 0.667, "formation_energy_eV_per_atom": -1.664, "structure_is_from": "Alexandria"}, {"formula": "ScSe", "space_group": "P6_3/mmc", "share_of_atoms": 0.333, "formation_energy_eV_per_atom": -1.836, "structure_is_by_analogy": true}], "energy_above_that_mixture_meV_per_atom": 0}, "notes_on_the_results": {"notes": ["The ScSe in the mixture lies 33 meV per atom below a measured form, which is in space group Fm-3m (COD 1537916).", "The relaxed crystal is itself among the listed phases, one from Alexandria.", "No lower state came from starting with parallel or opposed spins."]}, "run_times": {"relaxation_and_ground_state": ["The learned potential PET-MAD, first guess at the structure, which DFT may not use (12 atoms): 10 s on 4 vCPUs (Intel Xeon).", "r²SCAN single point, 3 runs (12 atoms): from 10 s (36 k-points, spin-polarised) to 19 s (160 k-points, light settings) on 4 vCPUs (AMD EPYC), summing to 46 s.", "r²SCAN single point, 9 runs: from 9 s (12 atoms, 135 k-points, spin-polarised, light settings) to 19 s (24 atoms, 80 k-points, spin-polarised, light settings) on 16 vCPUs (AMD EPYC), summing to 1.9 min.", "r²SCAN relaxation, 2 runs (12 atoms, 4 steps): 15 s (180 k-points) and 25 s (420 k-points) on 16 vCPUs (AMD EPYC).", "r²SCAN single point with band energies (12 atoms, 192 k-points, bands at 269 k-points): 18 s on 16 vCPUs (AMD EPYC).", "Together these used 50 vCPU-minutes."]}}